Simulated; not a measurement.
{"property": "formation energy and charge levels of a defect in a 2D semiconductor or insulator", "host": "monolayer ZrNCl (β)", "formula": "ZrNCl", "defect": "O on a site of N", "symbol": "O_N", "series": ["Atoms on a site of N, in monolayer ZrNCl, with what is put in changing", "Monolayers with O on the site of an anion, with the host changing"], "method": "Plane-wave PAW DFT in our DFT code, on a free-standing monolayer that repeats only in its plane, with no symmetry and no vibrations. r²SCAN+rVV10 made 48 rough relaxations in a cell of 72 sites at one k-point, from different sites, remade bonds, random moves and net spins, and from the lowest neutral shapes among 120 relaxations in the learned potential PET-MAD and in another. r²SCAN+rVV10 relaxed the lowest few at each charge in the main cell of 162 sites at Γ, and HSE06, which has no dispersion here, relaxed the lowest few of those, and each charge's shape at the next. r²SCAN+rVV10 also tried HSE06's lowest. rev-vdW-DF2 relaxed only r²SCAN+rVV10's lowest, or failing that HSE06's. Each of these three functionals has its own lattice, which is held. Forces were brought under 0.025 eV/Å. The charges from −2 to +2 were tried. The screened hybrid is a single point on HSE06's structure. It is r²SCAN with a share of exact exchange that follows the sheet's calculated screening, from 16% at short range to 100% at long range. Spin–orbit coupling is only in the values that name it, which are single points with any moment along the normal. Each listed charge's lowest state in the main cell was tested by our DFT code's search for lower electronic states. A charged cell is corrected to a lone defect by our own form of the dielectric-slab correction (after Komsa and others, Phys. Rev. X 4, 031044), with r²SCAN+rVV10's static polarisabilities and the far atoms' potentials.", "lab_check_and_known_error": "This kind missed its lab check for levels, sites and ionisation energies, and passed it for the type of doping. The levels were measured by tunnelling in Mo and W dichalcogenides on substrates, while these sheets are free, and are themselves uncertain by 0.1 to 0.35 eV. With spin–orbit shifts added, HSE06's one-electron levels missed 21 measured depths by 0.30 eV on average (14% of the gap, against a mark of 10%), mostly by being shallower, and ordered 87% of clearly different pairs rightly. Its charge transition levels missed 12 by 0.29 eV (15%), the screened hybrid's by 0.27 (14%), and both ordered only 55% rightly. HSE06 had the measured type of doping in 24 of 26 cases, and the site, shape or spin in 10 of 14, some of them measured on thicker crystals, and two hosts' ionisation energies missed by 3% on average. Before doubtful measurements were set aside those were 25 of 29, 10 of 15 and, for three hosts, 6%. No formation energy was checked against a measurement. In r²SCAN+rVV10, and mostly in Mo and W dichalcogenides, a cell about twice as large moved formation energies and levels by 0.02 eV on average (under 1% of the mean energy or gap), though a shallow carrier's can move by 0.2. In that functional VASP repeated 49 formation energies to 0.02 eV on average (0.7% of their mean size), and 99 levels to under 0.01 eV (0.3% of the gap). In 59 cases from across this kind, a search with three times the starts found an HSE06 state that was over 0.1 eV lower (4% of a typical gap) at 10 of 195 charges, by up to 0.85 eV, though at none in a Mo or W dichalcogenide.", "definitions": "A defect counts as named while its guests stay near their sites and no other atom leaves its own by most of a bond. Other defects of the same atoms, such as swaps, weren't searched in full. Charge transition levels are thermodynamic, between the lowest shapes and spins found at each charge, and include the weakly screened energy of charging a sheet in vacuum. Of the band gaps, only the screened hybrid's and G₀W₀'s have that energy too, so a level just beyond another method's edge (a negative depth) can be inside a free sheet's gap. The screened hybrid's depths can be a few tenths of an eV too large, as its gap is mostly wider than G₀W₀'s and lacks spin–orbit coupling. A substrate or a dielectric would narrow the gap, and make donors and acceptors shallower. A carrier spreads over the cell if its mean weight on the outer half of the atoms is over 60% of that on all. A charge that is only such a carrier isn't counted, and a method that doesn't hold a charge has no value for its levels. A defect that is positive at mid-gap acts as a donor, and one that is negative as an acceptor, while a neutral one may still be a deep trap. There two charges are given where a level lies within 0.1 eV, and a neutral defect's spread carrier counts as given up. The screening length is 2π times the in-plane polarisability. One-electron levels are Kohn–Sham eigenvalues above that method's valence band, aligned by the far atoms with no charge correction. They're among the ten bands on either side of the last filled one, less those that spread over the cell. Without spin or spin–orbit coupling each holds two electrons. HSE06's solid reservoirs have r²SCAN+rVV10's cells, which are scaled to its own minimum unless they hold layers, chains or molecules. In a limit that is rich in one of the host's elements, the monolayer sets the other's, and no further compound is considered. A method in which the monolayer is unstable against its elements has no such limits. Heights count from the bent sheet, and nearest atoms are in Å from the defect's middle, with z along the normal. Moments are Hirshfeld's. A small v is a vacancy.", "notes": ["At the charge +2, r²SCAN+rVV10 didn't hold a further hole at the defect.", "At the charge -1, r²SCAN+rVV10 didn't hold a further electron at the defect.", "At the charge -2, r²SCAN+rVV10 didn't hold a further electron at the defect."], "host_values": {"lattice_constants_Å": {"HSE06": [3.604], "r²SCAN+rVV10": [3.604], "rev-vdW-DF2": [3.609]}, "bonds_in_HSE06_Å": {"Zr–N": [2.13, 2.15], "Zr–Cl": [2.75]}, "band_gap_eV": {"HSE06": 2.89, "screened hybrid": 3.88, "r²SCAN+rVV10": 2.19, "rev-vdW-DF2": 1.91, "r²SCAN+rVV10 with spin–orbit coupling": 2.19, "G₀W₀ from r²SCAN, on HSE06's structure": 3.54}, "valence_band_from_the_vacuum_eV": {"HSE06": -7.43, "screened hybrid": -7.97, "r²SCAN+rVV10": -6.95, "rev-vdW-DF2": -6.88, "r²SCAN+rVV10 with spin–orbit coupling": -6.95}, "static_screening_length_in_r²SCAN+rVV10_Å": 63.2, "carriers_trapped_by_the_perfect_sheet": {"about": "In the same cells and methods, the sheet with no defect was searched for a pair of holes or of electrons that traps itself, from joined atoms and broken bonds, and in HSE06 for a single carrier, from a few distortions. A positive depth means that they are lower trapped than in the band, and a negative one that the state is metastable. No barrier to trapping was calculated, and none of this was checked against a measurement.", "states": [{"carriers": "two holes", "structure_in_HSE06": "Of the host's atoms, these have drawn together: N–N from 2.69 to 1.55 Å.", "transition": "(+2/0)", "above_the_valence_band_eV": {"HSE06": -0.13, "screened hybrid": 0.3, "r²SCAN+rVV10": -0.67}}]}, "formation_energy_eV_per_formula_unit": {"HSE06": -5.98, "r²SCAN+rVV10": -6.49, "rev-vdW-DF2": -5.94}}, "formation_energy_when_neutral_eV": {"caution": "Some of these results are doubtful; see the notes after them.", "from O₂ gas and N₂ gas": {"HSE06": -2.2, "r²SCAN+rVV10": -2.36, "rev-vdW-DF2": -2.42}, "notes_on_the_results": {"caution": ["A carrier spreads over the cell, so this value depends on the cell's size. In r²SCAN+rVV10 it moves by +0.25 eV from Γ to the zone's boundary."]}}, "charge_with_the_Fermi_level_at_mid_gap": {"HSE06": "+1", "screened hybrid": "+1", "r²SCAN+rVV10": "+1", "rev-vdW-DF2": "+1"}, "charges_stable_within_the_gap": {"HSE06": [1, 0], "screened hybrid": [1, 0]}, "charge_transition_levels": [{"transition": "(+1/0)", "caution": "Some of these results are doubtful; see the notes after them.", "from_the_vacuum_eV": {"HSE06": -4.92, "screened hybrid": -4.89, "r²SCAN+rVV10": -5.08, "rev-vdW-DF2": -5.29, "r²SCAN+rVV10 with spin–orbit coupling": -5.08}, "above_the_valence_band_eV": {"HSE06": 2.51, "screened hybrid": 3.08, "r²SCAN+rVV10": 1.86, "rev-vdW-DF2": 1.59, "r²SCAN+rVV10 with spin–orbit coupling": 1.86}, "below_the_conduction_band_eV": {"HSE06": 0.38, "screened hybrid": 0.8, "r²SCAN+rVV10": 0.33, "rev-vdW-DF2": 0.33, "r²SCAN+rVV10 with spin–orbit coupling": 0.33}, "notes_on_the_results": {"caution": ["A carrier spreads over the cell, so this is a shallow, band-like level whose depth is mostly set by the cell's size, above all in the screened hybrid. In r²SCAN+rVV10 it moves by +0.25 eV from Γ to the zone's boundary."]}}], "agreement_of_the_methods": "HSE06, r²SCAN+rVV10 and rev-vdW-DF2 agree on the sign of the formation energy from the elements, and span 0.22 eV, or 9% of the largest. HSE06, screened hybrid, r²SCAN+rVV10 and rev-vdW-DF2 agree on its charge at mid-gap. From the vacuum, the 4 functionals' (+1/0) levels span 0.40 eV, or 14% of HSE06's gap.", "states": [{"charge": 1, "method": "HSE06", "net_spin_μB": 0, "structure": "One O lies on a site of N, with 4 Zr at 2.17 (×3) and 2.25 Å. From it, that site's other neighbours are 3 N at 2.65 Å and 1 Cl at 3.00 Å.", "Bader_charges_e": ["O -1.39"], "one_electron_levels_in_the_gap_eV": {"HSE06": [], "r²SCAN+rVV10 with spin–orbit coupling": []}, "charge_correction_eV": 0.86, "nearest_atoms": ["O 0.00 0.00 0.88", "Zr -1.84 -1.06 1.31", "Zr 1.84 -1.06 1.32", "Zr 0.00 2.12 1.32", "Zr 0.00 0.00 -1.37", "N 1.76 -1.02 -0.82", "N 0.00 2.03 -0.82", "N -1.76 -1.02 -0.82", "Cl 0.00 -2.04 3.08", "Cl 1.76 1.02 3.08", "Cl -1.77 1.02 3.08", "N -1.79 3.12 0.86", "N 1.81 -3.11 0.86", "N 3.60 -0.01 0.86", "N 1.79 3.12 0.86", "N -1.81 -3.11 0.86", "N -3.60 -0.01 0.86", "Zr 3.61 2.08 1.31", "Zr 0.00 -4.17 1.31", "Zr -3.61 2.08 1.31", "Zr -1.80 3.12 -1.29", "Zr 1.80 -3.12 -1.29", "Zr 3.60 0.00 -1.29", "Zr 1.80 3.12 -1.29", "Zr -1.80 -3.12 -1.29", "Zr -3.60 0.00 -1.29"]}, {"charge": 0, "method": "HSE06", "net_spin_μB": 1, "structure": "One O lies on a site of N, with 4 Zr at 2.17 (×3) and 2.25 Å. From it, that site's other neighbours are 3 N at 2.64 and 2.66 (×2) Å and 1 Cl at 3.00 Å.", "Bader_charges_e": ["O -1.39"], "electrons_spread_over_the_cell": 1, "one_electron_levels_in_the_gap_eV": {"HSE06": [], "r²SCAN+rVV10 with spin–orbit coupling": []}, "nearest_atoms": ["O 0.00 0.00 0.88", "Zr 1.83 -1.07 1.31", "Zr 0.00 2.12 1.31", "Zr -1.83 -1.07 1.31", "Zr 0.00 -0.01 -1.37", "N 0.00 2.02 -0.82", "N -1.77 -1.02 -0.83", "N 1.77 -1.02 -0.83", "Cl -1.76 1.01 3.08", "Cl 1.76 1.02 3.08", "Cl 0.00 -2.04 3.08", "N 3.59 -0.02 0.86", "N -3.59 -0.02 0.86", "N -1.79 3.12 0.86", "N 1.79 3.12 0.86", "N 1.82 -3.12 0.86", "N -1.82 -3.12 0.86", "Zr -3.61 2.08 1.30", "Zr 3.61 2.08 1.30", "Zr 0.00 -4.17 1.30", "Zr -1.80 -3.12 -1.29", "Zr 1.80 -3.12 -1.29", "Zr -1.80 3.12 -1.29", "Zr 1.80 3.12 -1.29", "Zr 3.61 0.00 -1.29", "Zr -3.61 0.00 -1.29"]}], "run_times": ["r²SCAN+rVV10 single point in our DFT code (72 atoms): 18 s on 4 vCPUs (AMD EPYC).", "r²SCAN+rVV10 rough relaxations of the search, up to eight in turn, in our DFT code, 12 runs (72 atoms): 29 to 1,737 s each on 4 vCPUs (AMD EPYC, Intel Xeon).", "relaxations with a learned potential, and not DFT (72 atoms): 4 s on one shared H100.", "relaxations with the learned potential PET-MAD, and not DFT (72 atoms): 178 s on 16 vCPUs (AMD EPYC).", "r²SCAN+rVV10 single point in our DFT code, 4 runs (162 atoms): 46 to 89 s each on 16 vCPUs (AMD EPYC).", "r²SCAN+rVV10 relaxation in our DFT code, 6 runs (162 atoms): 58 to 361 s each on 16 vCPUs (AMD EPYC, Intel Xeon).", "HSE06 single point in our DFT code (162 atoms): 19 s on one H200.", "HSE06 relaxation in our DFT code, 2 runs (162 atoms): 12 to 18 s each on one H200.", "HSE06 search for a lower electronic state in our DFT code, 2 runs (162 atoms): 40 to 51 s each on one H200.", "r²SCAN+rVV10 search for a lower electronic state in our DFT code, 2 runs (162 atoms): 195 to 509 s each on 16 vCPUs (AMD EPYC, Intel Xeon).", "screened hybrid single point in our DFT code (162 atoms): 34 s on one H200.", "screened hybrid single point with a search for a lower electronic state in our DFT code, 2 runs (162 atoms): 48 to 121 s each on one H200.", "rev-vdW-DF2 single point in our DFT code (162 atoms): 36 s on 16 vCPUs (AMD EPYC).", "rev-vdW-DF2 relaxation with a search for a lower electronic state in our DFT code, 2 runs (162 atoms): 125 to 436 s each on 16 vCPUs (AMD EPYC, Intel Xeon).", "r²SCAN+rVV10 spin–orbit single point in our DFT code (162 atoms): 17 s on one H200.", "r²SCAN+rVV10 spin–orbit single point with a search for a lower electronic state in our DFT code, 2 runs (162 atoms): 21 to 35 s each on one H200."]}